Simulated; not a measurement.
{"formula": "ZnCr2S4", "space_group": "Fd-3m", "property": "surface energy and band edges", "of": {"face": "(1 0 0)", "terminations": ["Zn, with 2 S at 1.16 Å beneath it as cut", "2 S, with 2 Cr at 0.10 Å beneath it as cut"]}, "method": {"name": "r²SCAN on a slab", "program": "dft"}, "notes": ["The cut breaks 8.0 Cr–S (2.41 Å) and 4.0 Zn–S (2.33 Å) bonds per nm², for the two new faces together.", "The slab's two sides differ, so its energy and stress are their means, and any pair of numbers is in the order of the terminations.", "The slab is bare and stoichiometric. A learned potential (PET-OMat) chose its cut.", "The remaining notes are on the crystal's structure and ground state.", "r²SCAN can choose the wrong magnetic order, or give one to a crystal that really has none."], "caution": "Some of these results are doubtful; see the notes after them.", "structure": {"origin_choice": 2, "cell": {"a": 10.004}, "sites": [["Zn", "8a", 0.125, 0.125, 0.125], ["Cr", "16d", 0.5, 0.5, 0.5], ["S", "32e", 0.2596, 0.2596, 0.2596]], "relaxed_in": "r²SCAN", "starting_structure": "a measured one from the Crystallography Open Database", "slab": {"atoms": 56, "thickness_A": 20.0, "surface_cell": {"a": 7.07, "b": 7.07, "gamma": 90.0}}}, "values": {"mean_surface_energy_J_per_m2": null, "ionisation_energy_eV": null, "electron_affinity_eV": null}, "ground_state": {"method": "r²SCAN", "program": "dft", "energy_above_hull_meV_per_atom": 0, "magnetic_order": "ferromagnetic"}, "notes_on_the_results": {"notes": ["As cut, the slab has an electric field inside, from a polar cut or from charge that passes between its sides, and it wasn't relaxed. Another termination of this face needn't have one. Such a field tilts a slab's levels, and makes its energy depend on its thickness. So its figures are unreliable, and none is given as a value.", "The remaining notes are on the crystal's structure and ground state.", "The gap depends on the magnetic order: on the k-points of the final runs in r²SCAN, an order with opposed spins at +1.5 meV per Cr has a gap about 0.7 eV wider than the given order's.", "Without a U, the gap in r²SCAN of a compound with moments on an open d shell can be several times too narrow."], "on_the_method": {"known_error": "None applies, since it gives no value."}}, "run_times": {"this_property": ["The learned potential PET-OMat, first guess at the structure, which DFT may not use (14 atoms): 10 s on 4 vCPUs (AMD EPYC).", "The learned potential PET-OMat, screening and relaxations of candidate slabs, 4 runs: from 71 s (at most 96 atoms, 1 face) to 3.3 min (at most 200 atoms, 1 face) on 16 vCPUs (Intel Xeon), summing to 8.6 min.", "r²SCAN single point, 20 runs (spin-polarised): from 23 s (42 atoms, 6 k-points, cell with vacuum) to 8.3 min (112 atoms, 32 k-points, cell with vacuum) on 16 vCPUs (AMD EPYC), summing to 47 min.", "r²SCAN single point, 2 runs (14 atoms, spin-polarised): 26 s (112 k-points) and 27 s (96 k-points) on 4 vCPUs (AMD EPYC).", "r²SCAN single point, 2 runs (14 atoms, spin-polarised): 29 s (120 k-points) and 1.9 min (832 k-points) on 4 vCPUs.", "r²SCAN single point (28 atoms, 56 k-points, spin-polarised): 26 s on 16 vCPUs (AMD EPYC).", "r²SCAN single point (28 atoms, 480 k-points, spin-polarised): 8 s on one H100 GPU.", "r²SCAN relaxation in a fixed cell, 7 runs (spin-polarised, cell with vacuum): from 69 s (42 atoms, 12 k-points, 6 steps) to 5.9 min (112 atoms, 8 k-points, 6 steps) on 16 vCPUs (AMD EPYC), summing to 21 min.", "r²SCAN single point with band energies, 2 runs (bands at 14 k-points, spin-polarised, cell with vacuum): 1.9 min (70 atoms, 12 k-points) and 8.8 min (112 atoms, 8 k-points) on 16 vCPUs (AMD EPYC).", "r²SCAN single point with band energies, 2 runs (14 atoms, bands at 1 k-point, spin-polarised): 8 s (3×3×3 k-mesh) and 9 s (4×4×4 k-mesh) on 4 vCPUs (AMD EPYC).", "HSE06 single point with band energies (14 atoms, 3×3×3 k-mesh, bands at 1 k-point, spin-polarised): 18 s on 16 vCPUs (AMD EPYC).", "HSE06 single point, 3 runs (6 k-points, spin-polarised, cell with vacuum): from 4.5 min (42 atoms) to 20 min (84 atoms) on 16 vCPUs (AMD EPYC), summing to 35 min.", "Together these used 33 vCPU-hours and 8 s of an H100.", "These runs were for 6 cuts of its faces together."]}}